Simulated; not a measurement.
{"formula": "C18H11F5", "space_group": "P-1", "property": "Bader charges", "method": {"name": "r²SCAN+rVV10, with Bader's analysis of the density", "program": "our DFT code", "known_error": "In our tests on over 100 crystals, our DFT code's and VASP's mean charges of an element differed by 0.01 e in the median, and by about 0.3 e at most, in perchlorates, where our DFT code's match a calculation with all the electrons."}, "notes": ["Sites are numbered by element in the order of the structure's list, and are given only where an element's atoms differ by 0.05 e or more.", "A Bader charge is not an oxidation state: in a salt it's usually smaller, and in an alloy it also counts how the atoms share the space.", "Our own script averages the atoms' charges, and gives any maximum of the density on a bond between two like atoms of a non-metal or metalloid to those atoms."], "caution": "The crystal's structure or ground state is in some doubt; see the notes after the results.", "structure": {"cell": {"a": 5.915, "b": 8.299, "c": 13.872, "alpha": 80.61, "beta": 91.31, "gamma": 84.19}, "sites": [["C", "2i", 0.008, 0.355, 0.2718], ["C", "2i", 0.0096, 0.4417, 0.876], ["C", "2i", 0.0181, 0.1461, 0.7216], ["C", "2i", 0.0233, 0.9421, 0.8705], ["C", "2i", 0.0908, 0.725, 0.6409], ["C", "2i", 0.109, 0.5123, 0.7923], ["C", "2i", 0.1164, 0.2275, 0.635], ["C", "2i", 0.124, 0.0119, 0.7873], ["C", "2i", 0.1928, 0.9964, 0.1079], ["C", "2i", 0.1984, 0.7934, 0.2521], ["C", "2i", 0.209, 0.499, 0.102], ["C", "2i", 0.2275, 0.2966, 0.2482], ["C", "2i", 0.3031, 0.8617, 0.1695], ["C", "2i", 0.2957, 0.6794, 0.606], ["C", "2i", 0.3182, 0.1827, 0.5968], ["C", "2i", 0.3272, 0.3679, 0.1644], ["C", "2i", 0.3882, 0.7689, 0.5224], ["C", "2i", 0.4048, 0.274, 0.5124], ["H", "2i", -0.0102, 0.8334, 0.6008], ["H", "2i", 0.0151, 0.3373, 0.5975], ["H", "2i", 0.1025, 0.3397, 0.9246], ["H", "2i", 0.279, 0.4646, 0.7766], ["H", "2i", 0.2858, 0.5546, 0.0363], ["H", "2i", 0.3195, 0.194, 0.2969], ["H", "2i", 0.2862, 0.8789, 0.4847], ["H", "2i", 0.3021, 0.3841, 0.4753], ["H", "2i", 0.3999, 0.5707, 0.6432], ["H", "2i", 0.4242, 0.0732, 0.6311], ["H", "2i", 0.4968, 0.321, 0.1477], ["F", "2i", 0.1317, 0.8129, 0.9294], ["F", "2i", 0.2927, 0.067, 0.0295], ["F", "2i", 0.3078, 0.6595, 0.3068], ["F", "2i", 0.333, 0.9453, 0.7719], ["F", "2i", 0.5075, 0.7972, 0.1478]], "relaxed_in": "r²SCAN+rVV10", "starting_structure": "a measured one from the Crystallography Open Database"}, "values": {"mean_charges_e": {"C": 0.15, "H": 0.05, "F": -0.67}, "charges_of_unlike_sites_e": {"C1": -0.01, "C2": -0.03, "C3": 0.08, "C4": 0.64, "C5": -0.05, "C6": -0.04, "C7": -0.03, "C8": 0.59, "C9": 0.65, "C10": 0.59, "C11": -0.04, "C12": -0.05, "C13": 0.64, "C14": -0.03, "C15": -0.01, "C16": -0.04, "C17": -0.04, "C18": -0.03}, "mean_basin_volumes_Å3": {"C": 10.1, "H": 6.8, "F": 14.6}}, "ground_state": {"method": "r²SCAN+rVV10", "program": "our DFT code", "energy_above_hull_meV_per_atom": 292, "magnetic_order": "none"}, "notes_on_the_results": {"notes": ["The remaining notes are on the crystal's structure and ground state.", "Its volume ends 7% smaller than in the measured structure from which it began. The calculation leaves out thermal and zero-point expansion.", "In our tests on crystals of molecules, so narrow a gap in r²SCAN+rVV10 was typically 25 to 40% narrower than HSE06's, which may itself be too narrow."]}, "run_times": {"this_property": ["Our DFT code, r²SCAN+rVV10 single point with Bader charges (68 atoms, 64 k-points): 79 s on 16 vCPUs (Intel Xeon)."]}}